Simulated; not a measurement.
{"molecule": "MgCp(iPr)", "what": "The cross section and rate for the ionisation of (cyclopentadienyl)(isopropyl)magnesium by electrons, with its polarisability, in the gas", "formula": "C8H12Mg", "ligands": {"Cp": "cyclopentadienyl", "iPr": "isopropyl"}, "about": "Each species is calculated as one molecule in vacuum, in its lowest form found. Molecules are chosen to fill series, and some have never been made.", "series": ["The ions of Mg(iPr)X, in the gas", "The ions of MgCpX, in the gas", "The ions of MgCp₂₋ₙ(iPr)ₙ, in the gas"], "method": {"structure": "The lowest form found of the neutral, a singlet, from starts that the learned potential OrbMol-v2 proposed. It was relaxed in ωB97X-D3(BJ), in PySCF.", "cross_section": "The binary-encounter-Bethe (BEB) model of Kim and Rudd (Phys. Rev. A 50, 3954), a formula with no fitted constant, on the binding and kinetic energies of Hartree–Fock orbitals from PySCF 2.15.1. Those are in def2-TZVP. The level with the largest share (98%) of the orbital that ωB97X-D3(BJ)'s ion lacks is moved to ωB97M-V's vertical ionisation energy, as is any that lies above that, and the others keep Hartree–Fock's energies, which are often too deep. The rates depend strongly on those levels, so they're rougher than the peak. It's the total over all the ions that a collision gives, but leaves out excitation followed by autoionisation. Orbitals of like energies are listed together. Atoms beyond Ne have that basis uncontracted, and SBKJC core potentials, after Huo and Kim (Chem. Phys. Lett. 319, 576). Ionisation from those cores is left out.", "on_G₀W₀'s_levels": "The same sum, on ωB97X-D3(BJ)'s orbitals in that basis, with their binding energies from PySCF's G₀W₀ (density-fitted, by analytic continuation), and with no level moved. Each estimates a band of the photoelectron spectrum, without spin–orbit coupling, though beyond about 20 eV a real band often breaks up into satellites. Levels that DFT puts deeper than 40 eV only keep DFT's energies, and are marked so. A level's make-up is Löwdin's, in the free atoms' orbitals.", "dipole_and_polarisability": "ωB97M-V without its VV10 term, in PySCF, with all electrons in x2c-TZVPPall and diffuse functions. The polarisability is the electronic part alone, from the dipole in small static fields."}, "checks_against_measurements": ["On 13 measured peak cross sections of main-group molecules (etchants, CO2 and halides of Si, Ga, Ge and Sn), BEB on Hartree–Fock's levels is off by a mean of 1.54 Å² (20.6%), and it misses the limits that were set beforehand (20% in values, 50% in their differences, and 85% of those with the right sign). Its mean signed error is -9.8%, and its largest is 3.71 Å². Its differences between related molecules are 38% off, and 10 of the 11 that are clearly not zero have the right sign. On those 13, BEB on G₀W₀'s levels is off by 22.7%, and misses the limits too. On 7 more (alcohols, oxides of nitrogen and C2H2), which are too few to judge, the two are off by 12.5% and 20.6%, or 16.1% and 19.5% with a rough value for SiMe4.", "The rates, and the cross sections away from the peak, aren't checked.", "On 240 measured photoelectron bands up to 20 eV, of 50 small closed-shell molecules with no metal (matched in order), G₀W₀ is off by a mean of 0.24 eV (1.6%) and at most 1.0 eV, which passes the limit of 3% that was set beforehand. On 58 measured first bands of closed shells, many with heavy atoms, G₀W₀ is off by a mean of 0.15 eV (1.3%) and at most 0.5 eV, which passes the limit of 3% that was set beforehand. Radicals' aren't checked.", "On 16 measured polarisabilities (of hydrides, halides, three metallocenes and OsO4), ωB97M-V is off by a mean of 0.31 Å³ (3.6%), which passes the limit of 6% that was set beforehand, as do its trends. It had no case like this one, so this counts as unchecked."], "vertical_ionisation_energy_eV": {"ωB97M-V": 8.05, "PBE0-D3(BJ)": 7.86, "r²SCAN-D4": 7.7, "B2GP-PLYP-D3(BJ)": 7.98, "CCSD(T)": 8.08}, "Hartree–Fock_orbitals_[binding_eV,kinetic_eV,electrons]": [[8.6, 27.0, 2, "moved to the ionisation energy"], [9.0, 27.3, 4], [12.1, 29.5, 2], [12.2, 33.8, 2], [13.8, 26.6, 2], [14.3, 27.2, 2], [14.4, 36.6, 4], [14.9, 23.2, 2], [15.1, 34.2, 4], [15.4, 22.9, 2], [15.8, 23.9, 2], [19.3, 25.8, 2], [20.2, 34.6, 6], [24.5, 34.5, 2], [26.2, 41.0, 4], [27.5, 34.0, 2], [32.0, 37.4, 2], [305.3, 435.9, 16]], "BEB_cross_section_Å²": {"10 eV": 0.881, "12 eV": 2.12, "15 eV": 4.3, "20 eV": 9.07, "30 eV": 15.9, "50 eV": 21.2, "70 eV": 22.1, "100 eV": 21.2, "200 eV": 16.5, "500 eV": 9.52, "1000 eV": 5.73}, "its_peak": {"eV": 70, "Å²": 22.1}, "BEB_rate_coefficient_for_Maxwellian_electrons_m³_per_s": {"kT = 2 eV": {"value": 1.1e-15, "with_the_methods'_highest_and_lowest_ionisation_energies": [1.1e-15, 1.2e-15]}, "kT = 3 eV": {"value": 6.7e-15, "with_the_methods'_highest_and_lowest_ionisation_energies": [6.7e-15, 7.2e-15]}, "kT = 5 eV": {"value": 3.6e-14, "with_the_methods'_highest_and_lowest_ionisation_energies": [3.6e-14, 3.8e-14]}, "kT = 10 eV": {"value": 1.7e-13, "with_the_methods'_highest_and_lowest_ionisation_energies": [1.7e-13, 1.7e-13]}}, "on_G₀W₀'s_levels": {"G₀W₀_levels_[binding_eV,kinetic_eV,electrons,make-up]": [[8.2, 27.5, 2, "68% C 2p"], [8.9, 29.2, 4, "98% C 2p"], [11.5, 30.1, 2, "58% C 2p, 40% H 1s"], [11.5, 34.4, 2, "76% C 2p, 21% H 1s"], [13.1, 27.1, 2, "59% C 2p, 39% H 1s"], [13.2, 37.1, 4, "78% C 2p"], [13.5, 28.0, 2, "68% C 2p, 29% H 1s"], [13.8, 35.1, 4, "70% C 2p, 27% H 1s"], [14.0, 23.8, 4, "78% C 2p"], [14.7, 24.2, 2, "69% C 2p, 26% H 1s"], [17.6, 26.1, 2, "57% C 2p, 30% H 1s"], [18.0, 36.3, 4, "48% C 2p, 25% C 2s"], [18.2, 33.7, 2, "33% C 2s, 33% C 2p"], [21.7, 35.5, 2, "49% C 2s, 35% H 1s"], [22.5, 41.7, 4, "56% C 2s, 30% C 2p"], [23.8, 34.7, 2, "64% C 2s, 26% H 1s"], [27.0, 38.0, 2, "65% C 2s, 25% C 2p"], [279.3, 435.5, 16, "99% C 1s", "DFT's"]], "BEB_cross_section_Å²": {"10 eV": 0.809, "12 eV": 2.1, "15 eV": 4.9, "20 eV": 10.4, "30 eV": 18.0, "50 eV": 23.6, "70 eV": 24.4, "100 eV": 23.3, "200 eV": 18.0, "500 eV": 10.3, "1000 eV": 6.21}, "its_peak": {"eV": 68, "Å²": 24.4}, "BEB_rate_coefficient_for_Maxwellian_electrons_m³_per_s": {"kT = 2 eV": 1.1e-15, "kT = 3 eV": 7.2e-15, "kT = 5 eV": 4e-14, "kT = 10 eV": 1.9e-13}, "agreement": "Its first level, at 8.22 eV, is 2% above ωB97M-V's vertical ionisation energy. Its peak is 10% above that on Hartree–Fock's levels, and its rate at kT = 3 eV is 7% above theirs."}, "in_ωB97M-V": {"dipole_moment_D": 0.98, "mean_polarisability_Å³": 17.3}, "atoms_in_ωB97X-D3(BJ)_Å": "Mg 0.000 0.000 0.000; C -1.772 1.004 -1.115; C -1.778 1.476 0.227; C -2.022 0.366 1.082; C -2.166 -0.792 0.268; C -2.011 -0.397 -1.090; H -1.633 1.615 -2.009; H -1.646 2.512 0.543; H -2.110 0.401 2.169; H -2.384 -1.801 0.622; H -2.088 -1.051 -1.960; C 2.497 -1.517 -0.806; C 2.066 -0.339 0.083; C 2.876 0.920 -0.264; H 1.995 -2.461 -0.529; H 3.588 -1.704 -0.750; H 2.269 -1.333 -1.872; H 2.307 -0.610 1.130; H 3.969 0.742 -0.206; H 2.653 1.764 0.411; H 2.674 1.269 -1.293", "run_times": ["ωB97X-D3(BJ) relaxations of a neutral species, with its vibrations, and its single points in four functionals and with spin–orbit coupling, and its ions at that structure, its Hartree–Fock orbitals and its dipole in small fields, in PySCF (21 atoms): 773 s on 8 vCPUs (AMD EPYC).", "ωB97X-D3(BJ) single points of a neutral and its cation, with the neutral's Hartree–Fock orbitals and G0W0 levels, in PySCF (21 atoms): 144 s on 8 vCPUs (AMD EPYC)."]}